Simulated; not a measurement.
{"material": "amorphous Si₇₄H₂₀N₆ at 2.265 g/cm³", "family": "covalent amorphous films", "design": {"base": "Si", "second": "H", "second_percent": 20, "third": "N", "third_percent": 6, "fourth": null, "fourth_percent": 0, "packing": 99}, "nominal_atomic_percent": {"H": 20.0, "N": 6.0, "Si": 74.0}, "method": "One cell of this glass, which learned potentials quenched from the melt and DFT then relaxed. One cell's values scatter about the glass's. Springs hindered gas molecules from forming while it was hot, and where there is Si they also hinder any O from bonding to C or H. The density is an input. So fast a quench leaves far more dangling bonds than a real film has, and the composition may really crystallise or unmix. VASP then calculated the cells in r²SCAN+rVV10 at one k-point, without spin. A cell counts as relaxed if no force is over 0.15 eV/Å. A learned potential proposes how the ions follow a strain or a field, and directions in which it slides are pinned. That can leave one cell's modulus a fifth too high. The moduli are Voigt's averages, an upper bound. Neighbours are counted within 0.4 Å of the sum of their covalent radii but not across four-membered rings, and their means are over the atoms other than hydrogen. The mean bond length averages each kind of bond's median, and leaves out bonds to hydrogen. The formation energy is from the elements' crystals and molecules, whose runs had their own cutoff and k-meshes, with no correction. The electrons' responses are plain r²SCAN's. The spectrum is of independent electrons on a finer mesh, with the empty bands raised by HSE06's shift. The index is at 633 nm, from ε∞ in a finite field, with that spectrum's dispersion. A defect's absorption can pull a cell's index below √ε∞.", "check_against_measurements": {"summary": "Against measurements on deposited films, at their measured densities, this method's mean error, and its root-mean-square error in a change, were: Young's modulus 15% high and 31% (9 cases, and 4 with no value); index 31% high and 76% (10 cases, and 7 with no value); dielectric constant κ 4% low and 23% (13 cases, and 1 with no value). Over amorphous materials of all sorts, they were 1% high and 2% for 50 bond lengths, and 1% high and 13% for 53 coordination numbers. The index did no better than predicting no change. No formation energy or thermal conductivity was compared.", "properties": {"Young's modulus": {"bar": "missed, with an error in a change of 31%, against a bar of 22% and 143% for predicting no change", "least_change_taken_as_resolved": "37%"}, "dielectric constant κ": {"bar": "missed, with an error in a change of 23%, against a bar of 15% and 40% for predicting no change", "least_change_taken_as_resolved": "27%"}, "mean bond length": {"bar": "missed, with an error in a change of 2.7% among films, against a bar of 2% and 22% for predicting no change", "least_change_taken_as_resolved": "4%"}, "mean coordination number": {"bar": "missed, with an error in a change of 13% (15% among films), against a bar of 10% and 69% for predicting no change", "least_change_taken_as_resolved": "17%"}}, "failed": {"refractive index": "an error in a change of 76%, against a bar of 3.5% and 18% for predicting no change"}}, "atoms_in_the_cell": {"H": 23, "N": 7, "Si": 86}, "density_g_per_cm3": 2.265, "youngs_modulus_gpa": 93.6, "mean_coordination": 3.903, "mean_bond_length_angstrom": 2.272, "formation_energy_ev_per_atom": 0.136, "pressure_gpa": 3.093, "bulk_modulus_gpa": 70.42, "shear_modulus_gpa": 36.606, "hse06_gap_between_levels_at_gamma_ev": 0.433, "failures": ["It gave no response to a field. Its ε∞ was very uneven or far too large, as a level in the gap can make it, and is left out."], "structure_from_the_learned_potential": {"cubic_cell_side_angstrom": 12.297, "positions_angstrom": {"H": [[6.802, 0.735, 10.513], [7.125, 2.733, 6.23], [2.681, 2.823, 8.045], [4.689, 2.032, 10.65], [6.538, 9.973, 9.903], [5.435, 1.096, 7.339], [1.391, 10.822, 11.398], [5.22, 12.293, 11.691], [6.343, 7.674, 8.785], [4.525, 8.975, 1.179], [5.215, 7.488, 10.013], [7.916, 3.762, 7.931], [3.776, 0.749, 8.255], [1.877, 5.407, 7.062], [4.288, 5.984, 7.73], [4.899, 11.106, 1.313], [5.14, 10.28, 11.601], [2.583, 3.024, 10.032], [4.489, 9.09, 8.892], [6.249, 2.401, 8.945], [8.002, 0.98, 7.774], [5.296, 4.164, 8.803], [11.991, 2.519, 10.159]], "N": [[9.635, 11.754, 5.639], [1.126, 1.468, 0.673], [8.558, 10.228, 3.513], [8.673, 0.291, 8.102], [2.824, 7.06, 5.325], [10.468, 3.259, 8.002], [8.691, 2.356, 9.903]], "Si": [[5.003, 10.544, 6.219], [9.429, 0.823, 9.581], [4.259, 1.266, 2.51], [2.71, 0.724, 0.744], [4.29, 9.851, 4.131], [8.87, 11.197, 7.103], [8.078, 8.868, 4.505], [11.674, 1.051, 10.198], [10.966, 10.734, 12.145], [6.985, 2.173, 10.208], [0.65, 11.634, 5.302], [1.492, 8.188, 5.388], [8.241, 0.364, 0.892], [11.979, 3.972, 8.542], [1.91, 4.557, 2.238], [8.947, 11.576, 11.234], [11.999, 2.918, 4.694], [1.348, 1.528, 5.548], [10.147, 1.719, 1.107], [5.886, 6.426, 4.512], [4.032, 9.481, 12.167], [10.248, 2.995, 6.283], [8.699, 4.84, 3.34], [10.098, 8.72, 5.762], [9.041, 3.714, 8.89], [5.351, 4.345, 3.801], [8.182, 5.438, 12.226], [7.125, 9.688, 6.502], [3.97, 3.596, 2.153], [7.614, 10.825, 2.205], [2.308, 6.208, 10.221], [7.019, 5.868, 6.515], [3.557, 1.669, 4.858], [0.731, 4.88, 4.146], [5.182, 4.813, 7.482], [9.371, 1.093, 5.16], [2.024, 10.124, 4.169], [1.004, 3.237, 0.525], [11.933, 0.601, 0.149], [8.989, 4.864, 5.615], [2.833, 6.74, 2.027], [3.193, 12.077, 9.214], [2.481, 4.03, 11.116], [5.265, 0.546, 5.971], [7.178, 3.06, 3.256], [0.921, 10.05, 2.115], [7.464, 7.782, 7.811], [6.828, 7.018, 1.013], [6.669, 3.552, 12.017], [4.616, 6.449, 0.565], [0.957, 0.252, 8.784], [10.004, 5.318, 1.516], [11.545, 6.171, 8.022], [0.922, 7.394, 8.887], [1.631, 9.114, 7.559], [7.15, 1.711, 5.137], [2.406, 5.391, 5.673], [10.02, 10.624, 4.356], [6.533, 1.887, 1.371], [10.995, 8.651, 11.074], [3.699, 10.057, 8.098], [10.55, 6.501, 6.009], [0.097, 10.823, 7.454], [7.619, 6.954, 3.188], [11.773, 11.604, 3.27], [9.265, 8.162, 9.416], [1.309, 2.34, 7.74], [4.498, 4.239, 0.006], [0.357, 7.028, 11.342], [11.101, 7.29, 2.182], [7.811, 9.663, 10.617], [5.361, 11.377, 2.697], [9.979, 8.902, 0.93], [10.781, 1.484, 3.304], [11.405, 5.041, 10.681], [0.87, 7.82, 1.256], [12.01, 6.967, 4.333], [4.113, 3.797, 5.648], [4.049, 7.52, 10.931], [10.371, 9.668, 7.874], [2.2, 10.807, 0.357], [7.666, 9.096, 0.559], [3.91, 7.504, 4.042], [4.079, 0.768, 11.155], [9.297, 5.784, 10.094], [11.06, 3.718, 0.295]]}}, "structure_relaxed_by_dft": {"cubic_cell_side_angstrom": 12.297, "positions_angstrom": {"H": [[6.822, 0.728, 10.558], [7.098, 2.74, 6.203], [2.708, 2.857, 8.025], [4.679, 2.021, 10.685], [6.543, 9.998, 9.887], [5.446, 1.089, 7.339], [1.43, 10.801, 11.38], [5.253, 12.216, 11.641], [6.321, 7.714, 8.784], [4.492, 8.962, 1.253], [5.232, 7.451, 10.012], [7.931, 3.735, 7.898], [3.806, 0.762, 8.258], [1.856, 5.393, 7.074], [4.314, 5.963, 7.783], [4.882, 11.128, 1.301], [5.184, 10.248, 11.649], [2.613, 3.037, 9.996], [4.51, 9.11, 8.899], [6.238, 2.315, 8.921], [7.97, 1.017, 7.754], [5.321, 4.101, 8.825], [11.985, 2.544, 10.175]], "N": [[9.639, 11.754, 5.621], [1.143, 1.488, 0.665], [8.588, 10.244, 3.484], [8.656, 0.327, 8.06], [2.851, 7.055, 5.352], [10.472, 3.201, 8.001], [8.688, 2.351, 9.906]], "Si": [[4.986, 10.537, 6.208], [9.428, 0.822, 9.55], [4.254, 1.259, 2.512], [2.723, 0.721, 0.761], [4.308, 9.841, 4.104], [8.849, 11.215, 7.084], [8.049, 8.892, 4.477], [11.669, 1.066, 10.176], [10.949, 10.745, 12.155], [6.978, 2.154, 10.196], [0.678, 11.631, 5.312], [1.497, 8.18, 5.404], [8.229, 0.405, 0.875], [11.981, 3.937, 8.554], [1.895, 4.575, 2.245], [8.937, 11.611, 11.221], [11.984, 2.941, 4.698], [1.339, 1.548, 5.545], [10.155, 1.705, 1.106], [5.897, 6.413, 4.529], [4.063, 9.466, 12.216], [10.23, 3.002, 6.276], [8.684, 4.827, 3.347], [10.065, 8.739, 5.739], [9.048, 3.693, 8.879], [5.338, 4.348, 3.81], [8.192, 5.492, 12.174], [7.111, 9.684, 6.473], [3.947, 3.593, 2.173], [7.63, 10.855, 2.191], [2.298, 6.239, 10.308], [7.013, 5.852, 6.536], [3.543, 1.665, 4.855], [0.74, 4.893, 4.168], [5.191, 4.775, 7.511], [9.348, 1.096, 5.164], [2.036, 10.11, 4.18], [1.007, 3.264, 0.519], [11.949, 0.618, 0.125], [8.987, 4.88, 5.621], [2.829, 6.751, 2.032], [3.21, 12.09, 9.217], [2.501, 4.024, 11.1], [5.251, 0.539, 5.966], [7.156, 3.049, 3.222], [0.926, 10.058, 2.114], [7.448, 7.791, 7.81], [6.818, 7.043, 1.029], [6.672, 3.601, 11.962], [4.617, 6.443, 0.573], [0.972, 0.268, 8.785], [9.983, 5.323, 1.523], [11.49, 6.142, 8.057], [0.968, 7.292, 8.813], [1.614, 9.111, 7.582], [7.132, 1.701, 5.113], [2.422, 5.38, 5.695], [10.052, 10.634, 4.339], [6.506, 1.926, 1.303], [10.973, 8.64, 11.078], [3.69, 10.059, 8.106], [10.517, 6.536, 6.041], [0.086, 10.832, 7.464], [7.62, 6.948, 3.199], [11.8, 11.624, 3.267], [9.261, 8.236, 9.399], [1.338, 2.357, 7.734], [4.496, 4.226, 0.024], [0.313, 6.994, 11.37], [11.066, 7.289, 2.229], [7.811, 9.695, 10.614], [5.382, 11.374, 2.682], [9.973, 8.891, 0.936], [10.787, 1.483, 3.302], [11.387, 4.968, 10.697], [0.83, 7.807, 1.296], [12.011, 6.967, 4.377], [4.114, 3.787, 5.67], [4.074, 7.542, 10.937], [10.36, 9.699, 7.857], [2.224, 10.8, 0.354], [7.658, 9.118, 0.555], [3.929, 7.49, 4.056], [4.106, 0.733, 11.181], [9.335, 5.787, 10.0], [11.054, 3.713, 0.332]]}}, "run_times": ["melt and quenches on learned NEPs in LAMMPS, and an anneal on PET-MAD-S 1.6, 6 runs (115 to 116 atoms): 2,722 to 6,057 s each on 4 vCPUs (AMD EPYC, Intel Xeon).", "r²SCAN+rVV10 relaxation in VASP, 6 runs (115 to 116 atoms): 495 to 3,394 s each on 16 vCPUs (AMD EPYC, Intel Xeon).", "r²SCAN response to a field in VASP, with no result, 2 runs: 101 to 151 s each on 16 vCPUs (AMD EPYC).", "r²SCAN+rVV10 elastic constants in VASP, 6 runs (115 to 116 atoms): 875 to 2,299 s each on 16 vCPUs (AMD EPYC, Intel Xeon).", "HSE06 levels in VASP, 4 runs (115 to 116 atoms): 118 to 176 s each on 16 vCPUs (AMD EPYC).", "r²SCAN optical spectrum in VASP, 4 runs (115 to 116 atoms): 476 to 959 s each on 16 vCPUs (AMD EPYC).", "r²SCAN response to a field in VASP, 2 runs (115 to 116 atoms): 1,580 to 2,349 s each on 16 vCPUs (Intel Xeon).", "r²SCAN+rVV10 force constants in VASP, 2 runs (115 to 116 atoms): 585 to 823 s each on 16 vCPUs (Intel Xeon)."]}